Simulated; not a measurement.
{"material": "amorphous Ge₁₅S₄₀Te₂₉Se₁₆", "nominal_atomic_percent": {"Ge": 15.0, "S": 40.0, "Se": 16.0, "Te": 29.0}, "how_its_cells_were_made": "A learned potential (a NEP) cooled 6 melts of about 100 atoms (starting temperature 1200 K) at 0.7 K/ps, under 0.3 GPa, and another, PET-MAD, annealed them. VASP, in r²SCAN+rVV10 without spin, then relaxed each glass's atoms and volume at 0 K. The melts were cooled under a load, which was chosen to bring six trial glasses near their measured densities. So fast a quench leaves more disorder than a real glass has, and the composition may really crystallise or unmix.", "cell": "Number 6 of 6. One cell's values scatter about the glass's.", "atoms_in_the_cell": {"Ge": 15, "S": 40, "Se": 16, "Te": 29}, "structure": {"method": "A learned potential's quench, last relaxed in r²SCAN+rVV10 by our DFT code.", "cubic_cell_side_angstrom": 14.495, "positions_angstrom": {"Ge": [[12.57, 7.63, 6.97], [13.08, 4.53, 8.22], [2.72, 8.94, 8.47], [11.15, 6.85, 2.43], [4.83, 10.17, 6.12], [1.26, 9.55, 11.61], [13.2, 1.32, 9.24], [10.0, 0.11, 10.0], [7.93, 11.95, 6.35], [6.19, 11.68, 1.42], [10.5, 2.45, 7.49], [1.62, 11.41, 6.28], [11.63, 4.8, 5.16], [9.48, 11.17, 9.46], [4.41, 5.79, 7.8]], "S": [[4.53, 12.61, 2.65], [7.54, 11.83, 8.56], [5.5, 6.91, 9.44], [13.55, 4.17, 6.07], [0.91, 10.1, 7.98], [8.51, 14.3, 11.62], [2.9, 13.13, 7.06], [14.12, 11.94, 5.49], [9.34, 3.23, 12.71], [8.84, 1.41, 8.58], [8.03, 11.42, 2.63], [6.05, 8.39, 5.48], [12.28, 5.01, 3.02], [13.61, 9.23, 10.98], [13.52, 6.65, 8.74], [2.93, 10.2, 4.92], [10.75, 6.64, 6.11], [10.41, 9.19, 8.9], [4.55, 10.21, 8.34], [2.86, 7.24, 7.03], [9.04, 0.1, 2.17], [6.62, 13.06, 14.22], [12.2, 1.04, 7.28], [5.86, 12.07, 5.5], [6.11, 5.2, 6.37], [10.22, 5.02, 12.33], [11.57, 7.33, 0.27], [9.08, 6.33, 3.03], [12.54, 10.93, 13.56], [14.43, 3.2, 9.38], [12.76, 11.01, 11.49], [10.96, 4.2, 8.79], [1.45, 9.27, 13.78], [8.94, 10.04, 5.69], [10.95, 12.78, 9.07], [2.49, 8.05, 10.51], [3.24, 12.79, 1.09], [7.71, 8.72, 6.68], [11.93, 9.69, 7.55], [9.05, 13.72, 5.64]], "Se": [[8.25, 3.31, 0.17], [1.77, 11.82, 11.18], [3.18, 3.85, 8.21], [3.28, 1.38, 3.23], [6.87, 3.55, 7.56], [4.91, 1.87, 11.43], [5.12, 9.64, 0.75], [14.22, 0.72, 3.75], [0.18, 14.0, 9.24], [11.78, 1.23, 11.1], [14.04, 7.93, 5.16], [8.84, 10.65, 11.7], [13.87, 9.77, 2.04], [1.66, 3.42, 13.12], [9.93, 3.12, 5.29], [1.99, 5.08, 4.24]], "Te": [[1.94, 3.87, 1.94], [9.91, 2.3, 1.84], [5.68, 1.26, 6.87], [1.52, 0.87, 12.9], [3.61, 2.73, 5.76], [3.87, 4.2, 11.73], [12.23, 9.07, 3.71], [2.87, 7.21, 13.97], [4.47, 14.3, 14.05], [3.73, 6.83, 3.58], [5.35, 1.58, 1.81], [9.9, 12.68, 12.79], [1.46, 0.52, 7.13], [6.89, 6.43, 13.22], [13.92, 12.78, 14.35], [9.25, 9.92, 1.17], [5.21, 9.51, 12.67], [11.91, 0.25, 0.29], [12.31, 5.34, 13.62], [5.76, 5.2, 2.79], [4.88, 4.81, 0.04], [2.8, 0.77, 10.4], [13.96, 1.73, 1.46], [4.29, 11.93, 11.71], [14.21, 12.52, 3.09], [0.68, 6.17, 0.89], [7.45, 0.34, 4.05], [6.67, 5.17, 10.67], [7.51, 7.79, 1.77]]}}, "density": {"method": "The volume that VASP's r²SCAN+rVV10 gave after the learned potential's quench.", "known_error": "It was about 4% under the measured density in 32 chalcogenide glasses and films.", "g_per_cm3": 4.0}, "thermal_conductivity": {"method": "Calculated by the harmonic theory of Allen and Feldman, in r²SCAN+rVV10 without spin, by our plane-wave PAW DFT code. That relaxed the cell's atoms again at its volume, to 0.003 eV/Å, and found its force constants by perturbation theory, at 300 eV and Γ. They were interpolated to 4×4×4 wavevectors, with the long-ranged forces of the Born charges. A mode's diffusivity sums its couplings to the others by the heat flux, and we gave that sum's delta function a Gaussian's standard deviation of 0.44 meV, which is four spacings of the lower half of the modes. The modes have Bose–Einstein statistics, and the structure is frozen at every temperature. Anharmonicity, the long free paths of sound waves, any electrons' heat and a film's interfaces are left out.", "known_error": "It usually reads low, and it failed its check on changes. For about 35 chalcogenide glasses and films at room temperature, it gave a median of about 0.75 of the measured value, and 0.6 to 1.15 for eight in ten. Most bulk selenides read about 0.7, as did Ge₂Sb₂Te₅, the best-measured film, while one laboratory's films and two Te-rich glasses mostly read high. It followed the changes among bulk Ge–Ga–Se glasses, but among like tellurides it did worse than assuming none. Other temperatures are unchecked, and many such glasses soften or crystallise below 600 K.", "at_300_k_w_per_m_k": 0.146, "along_x_y_and_z_at_300_k_w_per_m_k": [0.121, 0.173, 0.143], "by_temperature_w_per_m_k": {"100 K": 0.129, "150 K": 0.138, "200 K": 0.142, "250 K": 0.144, "300 K": 0.146, "400 K": 0.147, "500 K": 0.148, "600 K": 0.148}}, "dielectric_response": {"method": "Perturbation theory in r²SCAN+rVV10 by our DFT code, on one shifted k-point, with the ions' part from the harmonic modes at Γ. One soft mode can dominate that part in a cell.", "known_error": "These weren't checked against measurements, and defect levels in a quenched cell's gap can inflate them. In 99 chalcogenide cells the electronic constant was a median 6% above that of a method in VASP, and the static one 9%. In this cell, the program warned that the k-points may be too few for this response.", "electronic_dielectric_constant": 8.44, "static_dielectric_constant": 15.2, "mean_born_charges_e": {"Ge": 2.78, "S": -1.23, "Se": -1.1, "Te": 0.86}}, "run_times": ["r²SCAN+rVV10 relaxation, perturbation theory with a field and Allen–Feldman sums in our DFT code (100 atoms): 886 s on 16 vCPUs (AMD EPYC)."]}